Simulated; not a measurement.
{"formula": "Pr2Ni2Sn", "space_group": "Immm", "property": "Mössbauer parameters", "of": {"nucleus": "119Sn"}, "method": {"name": "r²SCAN", "program": "our DFT code", "known_error": "In our tests its isomer shifts missed 27 measured ones by 0.12 mm/s on average, and its splittings were typically a quarter off, and too large for tin(II)."}, "notes": ["The parameters are for atoms at rest. Velocities are for the γ ray of 23.87 keV. The splitting has the sign of eQVzz, for the excited level's tabulated quadrupole moment Q of −132 mb (Stone, IAEA, INDC(NDS)-0833, 2021).", "The isomer shift is against CaSnO₃ or SnO₂, from the density at the nucleus by a straight line that is fitted to the measured shifts of 27 sites. How well it ranks similar crystals hasn't been tested. Any hyperfine field from the 4f moments of Pr is left out.", "Spin–orbit coupling is left out, which can move the gradients at and beside Sn. In our tests it moved some heavy elements' by next to nothing, and Bi's in Bi₂Se₃ by over half.", "The remaining notes are on the crystal's structure and ground state.", "Pr is calculated as trivalent, with its 4f electrons held in the core, so their moment and levels are left out. Its PAW file is pslibrary's, regenerated with an added f projector that was set by agreement with VASP.", "The ground state's values with spin–orbit coupling are our DFT code's without it, plus the changes that VASP finds in r²SCAN, since our DFT code can't add it with our PAW files that hold 4f electrons in the core."], "values": {"sites": {"Sn": {"isomer_shift_mm_per_s": 1.63, "quadrupole_splitting_mm_per_s": 0.32, "Vzz_1e21_V_per_m2": -3.7, "asymmetry": 0.46, "Vzz_axis": "along c"}}}, "structure": {"cell": {"a": 4.351, "b": 5.735, "c": 8.731}, "sites": [["Pr", "4i", 0, 0, 0.2983], ["Ni", "4g", 0, 0.2895, 0], ["Sn", "2b", 0, 0.5, 0.5]], "relaxed_in": "r²SCAN", "starting_structure": "a calculated one from the Materials Project"}, "ground_state": {"method": "r²SCAN", "program": "our DFT code", "energy_above_hull_meV_per_atom": 48, "magnetic_order_without_4f_moments": "none"}, "notes_on_the_results": {"notes": ["By Löwdin's projections, Sn's valence shell holds 1.37 s and 3.23 p electrons, of which the p orbital along the axis of Vzz holds 1.11 electrons, and the two across it 1.06 each on average. These counts move charge from anions to cations, so they compare only between sites with like neighbours, and to about 0.03 electron. In our tests an imbalance of under 0.2 electron followed the gradient poorly. In a few test crystals an s electron was worth about +3.6 mm/s of shift, and a p electron −0.4."]}, "run_times": {"this_property": ["Our DFT code, r²SCAN single point with electric field gradients (5 atoms, 4,000 k-points): 23 s on 16 vCPUs (AMD EPYC).", "Our DFT code, r²SCAN single point with electric field gradients (5 atoms, 1,728 k-points): 35 s on 4 vCPUs (AMD EPYC).", "Our DFT code, r²SCAN single point (5 atoms, 864 k-points): 27 s on 4 vCPUs (AMD EPYC).", "Together these used 10 vCPU-minutes."]}}